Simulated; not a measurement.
{"formula": "MnBPO", "space_group": "Pmc2_1", "property": "electric field gradients and quadrupole couplings", "method": {"name": "r²SCAN", "program": "dft", "known_error": "In our tests on 74 crystals, none a known magnet or with a U, 83 quadrupole couplings lay typically 10% from the measured ones, but small ones can be far off, and in four salts with nearly degenerate d orbitals Fe's Mössbauer splittings were mostly 1.6 to 3 times too large."}, "notes": ["The gradients are for atoms at rest. Vzz is the tensor's principal value of largest size. A coupling is the size of eQVzz/h, for the isotope's tabulated quadrupole moment Q (Stone, IAEA, INDC(NDS)-0833, 2021).", "The gradients are those of the magnetic state, whose order, uneven filling of the orbitals or slight distortion can give a site a gradient or an asymmetry that the structure's symmetry forbids. Where it makes a site's atoms differ, the largest is given. An NQR line leaves out the hyperfine field of that order, which would split it.", "The remaining notes are on the crystal's structure and ground state.", "r²SCAN can give a metal moments that are too large, or that the real one lacks, and can choose the wrong order."], "caution": "Some of these results are doubtful; see the notes after them.", "structure": {"cell": {"a": 3.309, "b": 6.489, "c": 4.649}, "sites": [["Mn", "2a", 0, 0.1471, 0], ["B", "2b", 0.5, 0.3999, 0.4023], ["P", "2a", 0, 0.2335, 0.5047], ["O", "2b", 0.5, 0.4098, 0.0722]], "relaxed_in": "r²SCAN", "starting_structure": "a calculated one from the Open Quantum Materials Database"}, "values": {"sites": {"Mn": {"Vzz_1e21_V_per_m2": 13.9, "asymmetry": 0.63, "isotope": "55Mn", "quadrupole_coupling_size_MHz": 111, "highest_NQR_line_MHz": 31.3}, "B": {"Vzz_1e21_V_per_m2": 0.38, "asymmetry": 0.29, "Vzz_axis": "towards a neighbouring O", "isotope": "11B", "quadrupole_coupling_size_MHz": 0.369, "highest_NQR_line_MHz": 0.187}, "P": {"Vzz_1e21_V_per_m2": -3.37, "asymmetry": 0.78}, "O": {"Vzz_1e21_V_per_m2": 9.1, "asymmetry": 0.91, "isotope": "17O", "quadrupole_coupling_size_MHz": 5.63, "highest_NQR_line_MHz": 1.51}}}, "ground_state": {"method": "r²SCAN", "program": "dft", "energy_above_hull_meV_per_atom": 394, "magnetic_order": "antiferromagnetic"}, "notes_on_the_results": {"notes": ["By Löwdin's projections, B's p orbital along the axis of Vzz holds 0.61 electrons, and the two across it 0.73 each on average. These counts move charge from anions to cations, so they compare only between sites with like neighbours, and to about 0.03 electron. In our tests an imbalance of under 0.2 electron followed the gradient poorly.", "At Mn, P and O, a coarser mesh of k-points may change the gradient by up to a quarter, or by 0.04 × 10²¹ V/m² where it is small.", "Where the asymmetry is near 1, Vzz's sign and axis say little.", "The remaining notes are on the crystal's structure and ground state.", "The ground state's bands, in r²SCAN, touch or overlap only slightly, and that functional can close a real gap."]}, "run_times": {"this_property": ["r²SCAN single point with electric field gradients, 2 runs (16 atoms, spin-polarised): 26 s (480 k-points) and 43 s (960 k-points) on 16 vCPUs (AMD EPYC).", "r²SCAN single point (16 atoms, 480 k-points, spin-polarised): 32 s on 16 vCPUs (AMD EPYC).", "Together these used 27 vCPU-minutes."]}}